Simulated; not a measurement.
{"formula": "Ca2CuAuSb2", "space_group": "Pm", "property": "plasma frequency and Fermi velocity", "method": {"name": "r²SCAN", "program": "The DFT code and BoltzTraP2 26.3.1", "known_error": "In our tests on 28 metals, its plasma frequencies missed the measured ones by 13% in the median and were mostly too high, most of all in the magnets Fe and FeSn, at 1.7 and 2.6 times the measured."}, "notes": ["BoltzTraP2 interpolated the bands from 2006 irreducible k-points. The sums over the Fermi surface are at 300 K, without spin–orbit coupling. The plasma frequency is Drude's, unscreened. All electrons are taken to have one mean free path λ, which isn't calculated. Correlations that make electrons heavier are left out."], "caution": "Some of these results are doubtful; see the notes after them.", "values": {"plasma_frequency_eV": 0.48, "rms_fermi_velocity_1e5_m_per_s": 3.02, "resistivity_times_mean_free_path_1e-16_ohm_m2": 667, "lowest_plasma_frequency_eV": 0.42, "highest_plasma_frequency_eV": 0.53, "resistivity_times_mean_free_path_along_best_axis_1e-16_ohm_m2": 551, "resistivity_times_mean_free_path_along_worst_axis_1e-16_ohm_m2": 854}, "structure": {"cell": {"a": 8.144, "b": 4.694, "c": 15.562, "beta": 99.89}, "sites": [["Ca", "1a", 0, 0, 0], ["Ca", "1a", 0.245, 0, 0.7521], ["Ca", "1a", 0.4927, 0, 0.5029], ["Ca", "1a", 0.7458, 0, 0.2437], ["Ca", "1b", 0.0008, 0.5, 0.5027], ["Ca", "1b", 0.2443, 0.5, 0.2445], ["Ca", "1b", 0.4981, 0.5, 0.0019], ["Ca", "1b", 0.7536, 0.5, 0.7529], ["Cu", "1a", 0.1826, 0, 0.5651], ["Cu", "1a", 0.6865, 0, 0.0574], ["Cu", "1a", 0.9353, 0, 0.8144], ["Cu", "1b", 0.1828, 0.5, 0.058], ["Au", "1a", 0.4353, 0, 0.3135], ["Au", "1b", 0.4375, 0.5, 0.8137], ["Au", "1b", 0.6852, 0.5, 0.5638], ["Au", "1b", 0.9342, 0.5, 0.3133], ["Sb", "1a", 0.1228, 0, 0.3796], ["Sb", "1a", 0.3701, 0, 0.1185], ["Sb", "1a", 0.6335, 0, 0.8783], ["Sb", "1a", 0.8823, 0, 0.6305], ["Sb", "1b", 0.1163, 0.5, 0.8775], ["Sb", "1b", 0.3631, 0.5, 0.6241], ["Sb", "1b", 0.6218, 0.5, 0.3745], ["Sb", "1b", 0.8714, 0.5, 0.1186]], "relaxed_in": "r²SCAN", "starting_structure": "a calculated one from the Open Quantum Materials Database"}, "ground_state": {"method": "r²SCAN", "program": "dft", "energy_above_hull_meV_per_atom": 49, "magnetic_order": "none"}, "notes_on_the_results": {"notes": ["The plasma frequency is 0.53 eV at 9° from the normal to the bc plane, 0.49 along b and 0.42 at 9° from c, with a root mean square of 0.48. On their own k-mesh, these sums have 0.024 states per eV and atom at the Fermi level.", "The resistivity times λ is 551 × 10⁻¹⁶ Ω m² at 10° from the normal to the bc plane, 662 along b and 854 at 10° from c, with a harmonic mean of 667.", "In this method it has few carriers, whose number rests on a slight overlap of the bands, so these figures are only rough.", "The remaining notes are on the crystal's structure and ground state.", "The ground state's bands, in r²SCAN, touch or overlap only slightly, and that functional can close a real gap."]}, "run_times": {"this_property": ["r²SCAN single point with band energies, 13 runs (24 atoms, 84 k-points): from 80 s (bands at 44 k-points) to 9.1 min (bands at 502 k-points) on 16 vCPUs (Intel Xeon), summing to 63 min.", "BoltzTraP2, band interpolation and Boltzmann transport, 5 runs (24 atoms): from 2 s (6 bands, 44 irreducible k-points) to 13 s (7 bands, 2,006 irreducible k-points) on 4 vCPUs (AMD EPYC), summing to 24 s.", "Together these used 17 vCPU-hours."]}}